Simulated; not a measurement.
{"material": "amorphous SiO₂/largely crystalline HfO₂ with an oxide layer of 50% Ta and 50% V", "family": "dipole layers between amorphous silica and largely crystalline hafnia", "design": {"dopant": "Ta", "codopant": "V", "share": 50}, "added_cations_1e14_per_cm2": {"Ta": 3.63, "V": 3.63}, "method": "Learned potentials made this structure. NEP89 quenched the two films, and PET-MAD relaxed them, and then, with every mass set to 25 u, melted the middle of the stack at 5000 K, held it at 3200 K for 4.5 ps, cooled it to 1400 K in 9 ps and then to 100 K, and relaxed it. r²SCAN at 500 eV (PAW, Γ point, dipole correction) then relaxed it for up to 12 steps, towards 0.12 eV/Å. Atoms tagged 0 stayed where the potentials put them, and those tagged 2 moved as one body. The undoped stacks' and crystalline oxides' values were calculated beforehand in the DFT code, with the same PAW files. A threshold shift is the vacuum step of a blank, which is the same stack with a layer of HfO₂, less this stack's.", "check_against_measurements": "This method missed its check: for six elements, differences between mean shifts were 0.32 V off, where 0.25 was allowed and predicting no change gives 0.44. That supports a large change's direction, and not its size. The other quantities are unchecked. No measured shift was compared for V.", "limits": "There is no silicon channel, gate metal or fixed charge, and the layer was put at the interface by hand. The potentials have no explicit long-range electrostatics. PET-MAD's energies favour large dipoles more than r²SCAN's do, so it probably exaggerates differences between layers. The slab's free faces can set its gap. The melt's height is fixed by an assumed volume for each oxide, which the added thickness mostly repeats.", "note": "This is one small glass. Its step scatters from glass to glass by 0.6 to 1.2 V, depending on the layer, so only the mean of many is a prediction. A state's shares are as the DFT code divides it among the atoms, and another division would give other shares.", "zero_of_the_shifts": "The blank only adds HfO₂ to HfO₂, which should shift nothing, yet its vacuum step lies 0.26 ± 0.05 V from that of the stack with no layer, for an unknown cause. So the zero of these shifts is unsure by about that much, and those from the blank were mostly more negative than the measured ones.", "threshold_shift_of_all_cells_V": {"mean": -0.324, "standard_error": 0.056, "cells": 124, "mean_from_the_stack_with_no_layer": -0.07}, "r2SCAN": {"vacuum_step_hafnia_less_silica_eV": -1.162, "slab_gap_eV": 2.233, "highest_filled_state_shares": {"O": 0.95, "Si": 0.0, "Hf": 0.05, "V": 0.0, "Ta": 0.0}, "lowest_empty_state_shares": {"O": 0.27, "Si": 0.0, "Hf": 0.04, "V": 0.7, "Ta": 0.0}, "threshold_shift_V": -0.693, "largest_force_left_eV_per_angstrom": 0.117, "dopants": {"Ta": {"effective_coordination_number": 4.66, "oxygen_bond_angstrom": 1.906, "share_of_its_oxygens_on_Si": 0.22, "share_of_its_oxygens_on_Hf": 0.5}, "V": {"effective_coordination_number": 3.63, "oxygen_bond_angstrom": 1.714, "share_of_its_oxygens_on_Si": 0.12, "share_of_its_oxygens_on_Hf": 0.62}}, "Si_O_Si_bridges": 45, "oxygens_on_one_Si": 6, "O_O_bonds": 0}, "structure_from_the_learned_potentials": {"cell_angstrom": [10.5, 10.5, 30.0], "elements": "O O O O O O O O O O Si O O Si O Si O Si Si Si O O Si O Si Si O O O O O O O O O Si Si Si Si O O O O Si Si Si Si O O O O O O Si O Si Si Si O Si Si O O O Si O O O O O O O Hf O O Hf O O O Hf Hf O Hf O Hf Hf Hf Hf O Hf O O Hf O O O Hf Hf Hf O O O O O O O O O O O O Hf Hf O Hf Hf O O O Hf O O Hf O O O O O Hf O O O O O O Hf O O Hf O O O O Hf O V O O O O O O V O O O O O O O Ta O Ta Ta O V Ta O O V O O", "tags": "0000001010011001100101110011100000010111111100110101001010111010101111111112112222111122112121221122222111122212112212111111212121221221221122221111111111111111111111111111", "positions_angstrom": [[5.554, 1.892, 6.307], [6.562, 4.452, 5.799], [10.26, 9.547, 7.745], [0.335, 1.472, 8.863], [4.855, 10.169, 7.672], [3.696, 0.195, 5.331], [9.667, 4.728, 11.706], [0.95, 10.071, 5.418], [3.966, 0.006, 11.32], [6.982, 8.707, 7.773], [5.445, 3.518, 6.601], [6.264, 7.552, 14.852], [1.936, 3.038, 14.211], [2.313, 3.588, 6.235], [0.058, 5.784, 8.01], [3.56, 7.086, 9.644], [2.334, 6.099, 12.335], [0.138, 5.9, 6.396], [1.889, 1.726, 8.467], [5.479, 7.814, 13.45], [4.656, 7.613, 8.577], [3.45, 8.005, 10.989], [2.77, 7.68, 12.451], [8.055, 3.817, 9.703], [2.177, 0.62, 5.791], [10.296, 10.442, 9.073], [7.17, 4.318, 12.108], [2.039, 1.259, 12.286], [8.87, 2.216, 11.549], [8.821, 9.131, 5.714], [3.919, 3.954, 6.144], [5.776, 3.847, 8.191], [0.394, 7.495, 6.046], [2.238, 0.575, 7.4], [6.264, 9.827, 5.531], [5.529, 10.091, 11.385], [7.304, 8.705, 6.159], [2.872, 2.458, 13.009], [0.832, 6.136, 9.371], [10.114, 6.92, 13.153], [8.976, 10.487, 10.048], [6.298, 5.713, 10.093], [2.092, 7.073, 8.936], [2.656, 4.976, 11.191], [7.601, 5.665, 6.241], [6.919, 4.729, 8.995], [8.279, 0.713, 11.374], [5.917, 9.187, 12.692], [7.612, 5.646, 7.864], [1.383, 4.824, 10.18], [9.173, 5.46, 5.795], [8.625, 0.066, 12.82], [2.057, 3.175, 7.782], [10.387, 9.056, 6.202], [1.193, 10.092, 10.183], [5.102, 0.3, 6.187], [6.767, 5.831, 11.629], [5.566, 8.991, 8.537], [3.111, 3.627, 11.919], [2.427, 0.47, 10.892], [8.464, 3.732, 11.281], [7.103, 7.134, 5.704], [5.648, 6.476, 12.548], [1.957, 2.213, 5.369], [9.612, 6.369, 11.748], [1.336, 4.87, 5.885], [5.897, 9.266, 10.058], [8.054, 6.809, 11.644], [3.802, 5.574, 10.203], [10.372, 6.926, 10.42], [2.8, 1.61, 9.773], [6.647, 0.787, 11.301], [2.96, 7.101, 16.863], [3.797, 5.344, 16.664], [8.329, 7.006, 21.003], [1.25, 7.234, 23.137], [7.717, 8.242, 17.348], [8.289, 1.86, 20.997], [8.25, 5.868, 24.612], [10.0, 4.569, 24.241], [4.752, 1.985, 23.14], [4.752, 5.865, 24.609], [9.808, 5.409, 20.492], [0.199, 9.354, 17.915], [1.324, 3.047, 19.186], [9.868, 5.799, 17.073], [6.498, 9.817, 24.239], [6.503, 4.572, 24.24], [7.918, 4.515, 20.478], [8.365, 8.503, 19.295], [6.499, 8.345, 22.847], [9.648, 6.883, 18.946], [1.249, 1.983, 23.141], [1.207, 6.907, 20.945], [1.249, 8.674, 24.662], [8.248, 0.616, 24.616], [4.845, 4.241, 17.891], [9.882, 0.696, 20.478], [9.998, 9.819, 24.24], [3.001, 3.094, 22.855], [10.0, 3.095, 22.853], [8.247, 8.674, 24.659], [4.754, 3.425, 24.666], [4.655, 6.949, 21.015], [5.217, 4.451, 20.312], [6.481, 8.026, 19.699], [3.115, 4.066, 19.024], [4.747, 0.616, 24.611], [10.0, 8.344, 22.85], [3.0, 8.346, 22.849], [1.158, 1.811, 21.006], [8.25, 7.233, 23.134], [2.993, 5.5, 20.573], [9.884, 7.268, 15.765], [4.749, 7.233, 23.135], [3.001, 4.569, 24.242], [1.21, 4.441, 20.725], [1.251, 5.864, 24.61], [7.899, 5.608, 16.582], [6.501, 6.07, 20.484], [2.757, 1.197, 19.061], [6.05, 5.781, 18.317], [1.094, 8.001, 19.236], [0.16, 4.63, 15.589], [8.251, 3.426, 24.666], [2.664, 9.057, 18.153], [9.997, 5.816, 22.654], [4.798, 1.918, 21.066], [8.25, 1.982, 23.141], [1.688, 9.79, 20.458], [1.25, 3.423, 24.669], [2.993, 0.567, 22.655], [5.43, 10.1, 18.334], [3.0, 5.818, 22.655], [9.996, 0.567, 22.656], [4.567, 8.434, 19.254], [4.75, 8.673, 24.663], [6.497, 0.567, 22.655], [6.46, 2.812, 20.542], [3.101, 6.929, 19.14], [1.247, 0.614, 24.614], [6.502, 5.817, 22.652], [6.503, 3.096, 22.852], [2.999, 9.82, 24.24], [7.886, 0.256, 16.226], [0.842, 3.114, 15.545], [10.092, 9.82, 14.781], [4.88, 7.795, 17.242], [1.198, 6.604, 17.683], [10.211, 4.314, 18.707], [9.942, 2.071, 15.14], [9.838, 9.227, 20.378], [1.47, 0.045, 17.859], [7.157, 1.915, 14.326], [4.299, 2.096, 13.718], [5.432, 1.004, 16.114], [1.568, 2.991, 17.025], [1.962, 7.765, 15.329], [0.231, 1.301, 18.706], [3.888, 7.886, 13.625], [6.621, 6.987, 16.654], [4.189, 9.85, 20.623], [0.371, 8.138, 14.421], [8.791, 0.695, 14.648], [1.7, 0.449, 16.352], [5.587, 2.21, 14.968], [6.714, 0.675, 17.747], [5.546, 3.554, 16.004], [6.276, 2.433, 18.508], [2.903, 0.435, 20.662], [1.547, 8.622, 12.853], [8.055, 0.077, 18.991]]}, "structure_after_r2SCAN": {"cell_angstrom": [10.5, 10.5, 30.0], "elements": "O O O O O O O O O O Si O O Si O Si O Si Si Si O O Si O Si Si O O O O O O O O O Si Si Si Si O O O O Si Si Si Si O O O O O O Si O Si Si Si O Si Si O O O Si O O O O O O O Hf O O Hf O O O Hf Hf O Hf O Hf Hf Hf Hf O Hf O O Hf O O O Hf Hf Hf O O O O O O O O O O O O Hf Hf O Hf Hf O O O Hf O O Hf O O O O O Hf O O O O O O Hf O O Hf O O O O Hf O V O O O O O O V O O O O O O O Ta O Ta Ta O V Ta O O V O O", "tags": "0000001010011001100101110011100000010111111100110101001010111010101111111112112222111122112121221122222111122212112212111111212121221221221122221111111111111111111111111111", "positions_angstrom": [[5.554, 1.892, 6.307], [6.562, 4.452, 5.799], [10.26, 9.547, 7.745], [0.335, 1.472, 8.863], [4.855, 10.169, 7.672], [3.696, 0.195, 5.331], [9.656, 4.622, 11.627], [0.95, 10.071, 5.418], [3.893, -0.061, 11.294], [6.982, 8.707, 7.773], [5.445, 3.518, 6.601], [6.141, 7.518, 14.813], [1.897, 3.01, 14.148], [2.313, 3.588, 6.235], [0.058, 5.784, 8.01], [3.565, 7.046, 9.623], [2.324, 6.006, 12.294], [0.138, 5.9, 6.396], [1.889, 1.726, 8.467], [5.381, 7.788, 13.407], [4.656, 7.613, 8.577], [3.41, 7.948, 10.974], [2.69, 7.602, 12.411], [8.009, 3.755, 9.686], [2.177, 0.62, 5.791], [10.296, 10.442, 9.073], [7.15, 4.289, 12.098], [1.936, 1.208, 12.237], [8.795, 2.145, 11.564], [8.821, 9.131, 5.714], [3.919, 3.954, 6.144], [5.776, 3.847, 8.191], [0.394, 7.495, 6.046], [2.238, 0.575, 7.4], [6.264, 9.827, 5.531], [5.463, 10.07, 11.369], [7.304, 8.705, 6.159], [2.796, 2.392, 12.939], [0.852, 6.091, 9.358], [10.13, 6.695, 13.15], [8.938, 10.485, 10.0], [6.308, 5.716, 10.089], [2.104, 7.026, 8.91], [2.67, 4.905, 11.14], [7.601, 5.665, 6.241], [6.919, 4.729, 8.995], [8.196, 0.656, 11.323], [5.819, 9.178, 12.692], [7.612, 5.646, 7.864], [1.402, 4.757, 10.127], [9.173, 5.46, 5.795], [8.5, -0.073, 12.736], [2.057, 3.175, 7.782], [10.387, 9.056, 6.202], [1.151, 10.048, 10.152], [5.102, 0.3, 6.187], [6.767, 5.809, 11.626], [5.566, 8.991, 8.537], [3.114, 3.547, 11.859], [2.374, 0.425, 10.861], [8.416, 3.659, 11.26], [7.103, 7.134, 5.704], [5.628, 6.465, 12.511], [1.957, 2.213, 5.369], [9.617, 6.252, 11.716], [1.336, 4.87, 5.885], [5.882, 9.231, 10.067], [8.076, 6.752, 11.648], [3.816, 5.528, 10.169], [10.403, 6.857, 10.431], [2.788, 1.577, 9.773], [6.563, 0.779, 11.259], [2.765, 6.909, 16.78], [3.616, 5.163, 16.555], [8.06, 6.819, 20.868], [0.939, 7.015, 23.003], [7.487, 8.127, 17.273], [7.984, 1.673, 20.876], [7.939, 5.649, 24.479], [9.689, 4.35, 24.108], [4.442, 1.766, 23.006], [4.442, 5.646, 24.475], [9.54, 5.217, 20.353], [-0.046, 9.178, 17.794], [1.058, 2.863, 19.059], [9.654, 5.658, 16.934], [6.187, 9.599, 24.105], [6.192, 4.353, 24.106], [7.645, 4.331, 20.36], [8.118, 8.312, 19.224], [6.188, 8.126, 22.713], [9.399, 6.716, 18.813], [0.938, 1.764, 23.007], [0.912, 6.694, 20.798], [0.938, 8.455, 24.528], [7.937, 0.397, 24.482], [4.618, 4.05, 17.792], [9.579, 0.514, 20.332], [9.687, 9.6, 24.106], [2.69, 2.876, 22.721], [9.689, 2.876, 22.72], [7.936, 8.456, 24.525], [4.443, 3.206, 24.532], [4.373, 6.748, 20.889], [4.942, 4.257, 20.142], [6.216, 7.829, 19.591], [2.836, 3.895, 18.888], [4.436, 0.397, 24.478], [9.689, 8.126, 22.716], [2.689, 8.127, 22.716], [0.872, 1.596, 20.873], [7.939, 7.014, 23.0], [2.7, 5.314, 20.434], [9.715, 7.178, 15.689], [4.438, 7.014, 23.001], [2.69, 4.35, 24.108], [0.93, 4.23, 20.607], [0.94, 5.645, 24.476], [7.69, 5.491, 16.448], [6.224, 5.872, 20.35], [2.492, 1.016, 18.934], [5.843, 5.58, 18.195], [0.839, 7.826, 19.102], [-0.013, 4.532, 15.439], [7.94, 3.207, 24.532], [2.425, 8.887, 18.02], [9.686, 5.597, 22.52], [4.477, 1.75, 20.932], [7.939, 1.764, 23.007], [1.487, 9.566, 20.317], [0.938, 3.204, 24.535], [2.682, 0.348, 22.521], [5.22, 9.918, 18.224], [2.689, 5.599, 22.521], [9.685, 0.348, 22.522], [4.313, 8.282, 19.17], [4.439, 8.454, 24.529], [6.186, 0.348, 22.521], [6.166, 2.612, 20.432], [2.851, 6.766, 19.026], [0.936, 0.396, 24.48], [6.191, 5.598, 22.518], [6.192, 2.877, 22.718], [2.688, 9.602, 24.106], [7.791, 0.158, 16.161], [0.692, 3.026, 15.391], [9.964, 9.711, 14.699], [4.66, 7.616, 17.177], [0.981, 6.425, 17.558], [9.958, 4.148, 18.569], [9.845, 1.965, 14.951], [9.619, 9.047, 20.267], [1.222, -0.132, 17.749], [7.028, 1.795, 14.242], [4.202, 1.922, 13.615], [5.298, 0.766, 15.97], [1.328, 2.827, 16.901], [1.826, 7.643, 15.25], [-0.04, 1.126, 18.567], [3.794, 7.819, 13.593], [6.406, 6.857, 16.585], [3.982, 9.717, 20.526], [0.248, 8.022, 14.36], [8.669, 0.569, 14.559], [1.455, 0.284, 16.245], [5.456, 2.024, 14.877], [6.516, 0.482, 17.635], [5.355, 3.339, 15.94], [6.048, 2.218, 18.4], [2.651, 0.252, 20.537], [1.437, 8.515, 12.786], [7.824, -0.107, 18.935]]}, "run_times": ["melt and quench of 2 cells with the learned potential PET-MAD, 64 runs (172 atoms): 1,992 to 7,139 s each on 4 vCPUs (AMD EPYC, Intel Xeon).", "r²SCAN relaxation, 128 runs (172 atoms): 123 to 1,000 s each on 16 vCPUs (AMD EPYC, Intel Xeon).", "HSE06 single point, 4 runs (172 atoms): 624 to 1,039 s each on 16 vCPUs (AMD EPYC, Intel Xeon)."]}